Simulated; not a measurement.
{"formula": "YScTi2Ge2", "space_group": "P4mm", "property": "plasma frequency and Fermi velocity", "method": {"name": "r²SCAN", "program": "The DFT code and BoltzTraP2 26.3.1", "known_error": "In our tests on 28 metals, its plasma frequencies missed the measured ones by 13% in the median and were mostly too high, most of all in the magnets Fe and FeSn, at 1.7 and 2.6 times the measured."}, "notes": ["BoltzTraP2 interpolated the bands from 1445 irreducible k-points. The sums over the Fermi surface are at 300 K, without spin–orbit coupling. The plasma frequency is Drude's, unscreened. All electrons are taken to have one mean free path λ, which isn't calculated. Correlations that make electrons heavier are left out.", "These are the figures of the magnetic order that is given, and can change much with that order.", "The remaining notes are on the crystal's structure and ground state.", "r²SCAN can give a metal moments that are too large, or that the real one lacks, and can choose the wrong order."], "caution": "Some of these results are doubtful; see the notes after them.", "structure": {"cell": {"a": 3.978, "c": 7.55}, "sites": [["Y", "1a", 0, 0, 0], ["Sc", "1b", 0.5, 0.5, 0.3071], ["Ti", "2c", 0.5, 0, 0.6427], ["Ge", "1a", 0, 0, 0.3944], ["Ge", "1b", 0.5, 0.5, 0.8931]], "relaxed_in": "r²SCAN", "starting_structure": "a calculated one from the Open Quantum Materials Database"}, "values": {"plasma_frequency_eV": 2.29, "rms_fermi_velocity_1e5_m_per_s": 3.61, "resistivity_times_mean_free_path_1e-16_ohm_m2": 34.4, "lowest_plasma_frequency_eV": 0.19, "highest_plasma_frequency_eV": 2.8, "resistivity_times_mean_free_path_along_best_axis_1e-16_ohm_m2": 23.0, "resistivity_times_mean_free_path_along_worst_axis_1e-16_ohm_m2": null}, "ground_state": {"method": "r²SCAN", "program": "dft", "energy_above_hull_meV_per_atom": 13, "magnetic_order": "antiferromagnetic"}, "notes_on_the_results": {"notes": ["The plasma frequency is 2.80 eV in the ab plane and 0.19 along c, with a root mean square of 2.29. On their own k-mesh, these sums have 0.31 states per eV and atom at the Fermi level.", "The resistivity times λ is 23.0 × 10⁻¹⁶ Ω m² in the ab plane and 3400 along c, with a harmonic mean of 34.4. A product of over 999 isn't given as a value, since it is only rough, and the k-mesh's noise can make it far too low.", "A plasma frequency under 0.2 eV may be mostly the k-mesh's noise."]}, "run_times": {"this_property": ["r²SCAN single point with band energies, 9 runs (12 atoms, 392 k-points, spin-polarised): from 26 s (bands at 44 k-points) to 2.4 min (bands at 722 k-points) on 16 vCPUs (AMD EPYC), summing to 12 min.", "BoltzTraP2, band interpolation and Boltzmann transport, 5 runs (12 atoms, 20 bands): from 5 s (98 irreducible k-points) to 29 s (1,445 irreducible k-points) on 4 vCPUs (AMD EPYC), summing to 58 s.", "r²SCAN single point with band energies (12 atoms, 392 k-points, bands at 320 k-points, spin-polarised): 80 s on 16 vCPUs (AMD EPYC).", "Together these used 3.7 vCPU-hours."]}}